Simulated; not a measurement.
{"formula": "ZnIn2Se2S2", "space_group": "C2", "property": "infrared spectrum", "method": {"name": "r²SCAN+rVV10, from the harmonic vibrations at Γ and the Born charges, with the response to a field in r²SCAN", "program": "dft", "known_error": "In our tests of r²SCAN on 200 measured infrared and Raman lines of 41 crystals, half of the frequencies were within 1.6% and nine in ten within 7%, soft ones worst, but no intensity was compared with a measurement."}, "notes": ["By symmetry, the optical modes are 8A + 10B, seen in both Raman and infrared spectra.", "Only a few kinds of bond are examined in naming a mode's motion, so it may also stretch others.", "The lines are at their harmonic, transverse frequencies. Stability away from Γ wasn't calculated. Intensities are areas, averaged over directions and for a mole of the formula as it's written. A relative one has the largest as 100. Brackets give the direction of the field that is absorbed. Only the main shares of the kinetic energy are given.", "The remaining notes are on the crystal's structure and ground state.", "The gap in r²SCAN+rVV10 is typically 20 to 30% too narrow, by our tests."], "structure": {"cell": {"a": 7.849, "b": 11.291, "c": 5.585, "beta": 134.44}, "sites": [["Zn", "2a", 0, 0, 0], ["In", "2a", 0, 0.503, 0], ["In", "2b", 0, 0.7586, 0.5], ["Se", "4c", 0.2104, 0.1372, 0.477], ["S", "4c", 0.2469, 0.3772, 0.9741]], "relaxed_in": "r²SCAN+rVV10", "starting_structure": "a calculated one from the Open Quantum Materials Database"}, "values": {"infrared_active_lines": 18, "strongest_line_cm-1": 287, "its_intensity_km_per_mol": 397, "total_intensity_km_per_mol": 1702, "highest_polar_longitudinal_frequency_cm-1": 333, "lines": [{"frequency_cm-1": 72, "symmetry": "B (⊥ b)", "relative_intensity": 1, "raman_active": true, "kinetic_energy": "In 50%, Se 27%"}, {"frequency_cm-1": 78, "symmetry": "B (⊥ b)", "relative_intensity": 1, "raman_active": true, "kinetic_energy": "In 68%"}, {"frequency_cm-1": 82, "symmetry": "A (∥ b)", "relative_intensity": 1, "raman_active": true, "kinetic_energy": "In 38%, Zn 35%, Se 22%"}, {"frequency_cm-1": 88, "symmetry": "B (⊥ b)", "relative_intensity": 0, "raman_active": true, "kinetic_energy": "Se 47%, In 29%, Zn 24%"}, {"frequency_cm-1": 108, "symmetry": "B (⊥ b)", "relative_intensity": 2, "raman_active": true, "kinetic_energy": "Zn 42%, S 30%, In 27%"}, {"frequency_cm-1": 110, "symmetry": "A (∥ b)", "relative_intensity": 13, "raman_active": true, "kinetic_energy": "In 53%, Se 42%"}, {"frequency_cm-1": 169, "symmetry": "A (∥ b)", "relative_intensity": 2, "raman_active": true, "kinetic_energy": "Se 44%, S 33%"}, {"frequency_cm-1": 186, "symmetry": "B (⊥ b)", "relative_intensity": 34, "raman_active": true, "kinetic_energy": "Zn 56%, Se 39%", "motion": "stretches Zn–Se"}, {"frequency_cm-1": 202, "symmetry": "A (∥ b)", "relative_intensity": 3, "raman_active": true, "kinetic_energy": "Se 79%", "motion": "stretches Zn–Se"}, {"frequency_cm-1": 205, "symmetry": "B (⊥ b)", "relative_intensity": 49, "raman_active": true, "kinetic_energy": "Se 52%, In 46%"}, {"frequency_cm-1": 208, "symmetry": "A (∥ b)", "relative_intensity": 37, "raman_active": true, "kinetic_energy": "Se 75%, In 17%"}, {"frequency_cm-1": 218, "symmetry": "B (⊥ b)", "relative_intensity": 46, "raman_active": true, "kinetic_energy": "Se 56%, In 42%"}, {"frequency_cm-1": 240, "symmetry": "B (⊥ b)", "relative_intensity": 8, "raman_active": true, "kinetic_energy": "S 56%, Zn 24%, In 17%"}, {"frequency_cm-1": 241, "symmetry": "A (∥ b)", "relative_intensity": 12, "raman_active": true, "kinetic_energy": "S 56%, Zn 19%, In 18%"}, {"frequency_cm-1": 287, "symmetry": "B (⊥ b)", "relative_intensity": 100, "raman_active": true, "kinetic_energy": "S 78%", "motion": "stretches Zn–S"}, {"frequency_cm-1": 302, "symmetry": "A (∥ b)", "relative_intensity": 70, "raman_active": true, "kinetic_energy": "S 92%"}, {"frequency_cm-1": 307, "symmetry": "B (⊥ b)", "relative_intensity": 39, "raman_active": true, "kinetic_energy": "S 85%"}, {"frequency_cm-1": 316, "symmetry": "A (∥ b)", "relative_intensity": 9, "raman_active": true, "kinetic_energy": "S 92%"}]}, "ground_state": {"method": "r²SCAN+rVV10", "program": "dft", "energy_above_hull_meV_per_atom": 20, "magnetic_order": "none"}, "notes_on_the_results": {"notes": ["The Born charges, as means over directions and each element's atoms, are 2.03 for Zn, 2.82 for In, −1.77 for Se and −2.07 for S. A line's dipole needn't follow from the mean Born charges, since their principal values run from −2.26 to −0.94 for Se and from −2.56 to −1.27 for S."]}, "run_times": {"this_property": ["r²SCAN+rVV10 finite-difference Γ-point phonons with their ground state (7 atoms, 90 k-points): 71 s on 16 vCPUs (AMD EPYC).", "r²SCAN DFPT permittivity and Born charges with their ground state (7 atoms, 90 k-points, 320-point k-mesh for the density and further k-points of its own for the field's response): 72 s on 16 vCPUs (AMD EPYC).", "Together these used 38 vCPU-minutes."]}}